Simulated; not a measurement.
{"formula": "TiVAl2", "space_group": "P4/mmm", "property": "optical response and colour of a metal", "method": {"name": "r²SCAN", "program": "dft", "known_error": "In our tests on 21 metals, its reflectance near 633 nm missed the measured one by 4 percentage points in the median, but by 19 to 28 in copper, TiN and AuAl₂, and in an earlier test by 38 in VN."}, "notes": ["The spectrum is that of independent particles, without local fields or spin–orbit coupling. The free electrons' damping isn't calculated, but taken as 0.1 eV. The transitions between bands are smeared by 0.1 eV, and their lifetimes, which would smooth peaks and dips, are left out.", "A reflectance is a flat surface's at normal incidence, and the colour is that of its mirror reflection in daylight. They and ε are means over polarisations. The film is free-standing and has that mean ε, and the sunlight is AM1.5G. The sphere is far smaller than the wavelength, and a value for a range is a mean over photon energy.", "These are the figures of the magnetic order that is given, and can change much with that order. The plasma energy and colour can be far off if the moments are false.", "The lowest plasmon is taken as the first energy at which ε₁ rises through zero with an ε₂ under 2, or under 5 if that zero is sharp. The strongest peak of energy loss can lie far higher. Over 8 eV ε₁ often grazes zero, so the plasmon can be many eV wide, and another zero could have counted. Its energy hasn't been tested against measurement.", "The remaining notes are on the crystal's structure and ground state.", "r²SCAN can give a metal moments that are too large, or that the real one lacks, and can choose the wrong order."], "structure": {"cell": {"a": 3.928, "c": 3.984}, "sites": [["Ti", "1a", 0, 0, 0], ["V", "1c", 0.5, 0.5, 0], ["Al", "2e", 0, 0.5, 0.5]], "relaxed_in": "r²SCAN", "starting_structure": "a calculated one from the Alexandria database"}, "values": {"unscreened_plasma_energy_of_free_electrons_eV": 3.49, "least_unscreened_plasma_energy_over_polarisations_eV": 3.28, "polarisation_of_plasmon_and_onset": "along c", "lowest_plasmon_eV": 16.39, "interband_onset_eV": null, "reflectance_percent": {"450 nm": 54, "550 nm": 52, "633 nm": 53, "650 nm": 53}, "permittivity_at_633_nm": {"ε1": 2.0, "ε2": 21}, "interband_ε2": {"0.5 eV": 23, "0.75 eV": 25, "1 eV": 35, "1.25 eV": 38, "1.5 eV": 27, "2 eV": 20, "3 eV": 13, "5 eV": 7.6}, "colour_CIELAB": {"L*": 77, "a*": 1, "b*": -1, "C*": 2}, "sunlight_absorbed_by_an_opaque_piece_percent": 44, "daylight_through_a_10_nm_film_percent": 23, "width_of_hyperbolic_range_eV": 0.0, "absorption_of_a_small_sphere_in_water_um2_per_um3": {"400 to 700 nm": 15, "700 to 1350 nm": 4.6}, "mean_interband_ε2_from_800_to_2500_nm": 31}, "ground_state": {"method": "r²SCAN", "program": "dft", "energy_above_hull_meV_per_atom": 17, "magnetic_order": "antiferromagnetic"}, "notes_on_the_results": {"notes": ["The free electrons' plasma energy is 3.49 eV (3.3 across c and 3.9 along c). The plasmon is given for light polarised along c, where the crystal conducts best. That polarisation's ε₁ first rises through zero at 0.59 eV, but with an ε₂ of 31 that is too damped to count as a plasmon. The lowest zero that is sharp, or has little loss, is the plasmon at 16.39 eV.", "Up to 8 eV, the mean ε₂ of the transitions between bands has local peaks of 39 at 1.2 eV and 12 at 6.6 eV. For light polarised along c, the ε₂ of the transitions between bands is already over 1 at 0.3 eV, the lowest energy that is looked at, so no onset is given. A clear window, in which it stays under 1 just above the plasmon, is looked for only where the plasmon lies under 5 eV.", "At 633 nm, depending on the polarisation, it reflects 52% across c and 55% along c, a contrast of 3 points.", "Between 0.5 and 5 eV, a small sphere of it in water absorbs with its most prominent peak at 4.81 eV, where its cross-section for each volume is 53 μm² per μm³ and ε is 0.39 + 7.2i for the polarisation that absorbs most. The sphere's plasmon needs ε₁ near −3.5 and a small ε₂.", "From 2.03 eV to 2.66 eV, ε₁ is negative for one polarisation and positive for another, and that is the widest of several such stretches. But to count as hyperbolic it has to be larger in size than ε₂ in both, and no such range is 0.05 eV wide. Within that stretch it comes nearest at 2.48 eV, where ε is 3.4 + 20i across c and −2.6 + 16i along c."]}, "run_times": {"this_property": ["r²SCAN single point with independent-particle optics (8 atoms, 810 k-points, 405-point k-mesh for the optics, 90 bands, k·p interpolation between the k-points, spin-polarised): 2.1 min on 4 vCPUs (Intel Xeon)."]}}